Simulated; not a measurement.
{"formula": "Al4CO4", "space_group": "Cmc2_1", "property": "quasiparticle band gap", "method": {"name": "G₀W₀ from r²SCAN, without phonons or spin–orbit coupling", "program": "dft", "known_error": "In our tests on 25 oxides such as SnO₂, CaO and LaAlO₃, G₀W₀ from r²SCAN missed 12 measured band gaps by 0.4 eV on average, either way, and lay 0.3 above 13 edges of absorption."}, "notes": ["Excitons absorb light below this gap: by some tens of meV in a covalent semiconductor, by up to several tenths of an eV in an oxide, and by 1 to 4 eV where molecular ions or separate groups, such as NO₂⁻ or VO₄³⁻, hold them.", "The DFT code gives the quasiparticle levels, and our own scripts extrapolate them in plane waves and k-points and interpolate them onto a denser mesh of k-points.", "Coordinates of k are in the reciprocal axes of the conventional cell."], "caution": "Some of these results are doubtful; see the notes after them.", "values": {"band_gap_eV": 6.25, "gap_type": "indirect", "valence_top_at": "zone-boundary point k = (0.5, 0.5, 0)", "conduction_bottom_at": "Γ", "least_direct_gap_eV": 6.39, "least_direct_gap_at": "Γ", "numerical_error_eV": 0.06, "quasiparticle_weight_at_valence_top": 0.8, "quasiparticle_weight_at_conduction_bottom": 0.85, "gap_between_the_same_states_in_r²SCAN_eV": 4.35, "gap_between_the_same_states_with_bare_exchange_eV": 11.9}, "structure": {"cell": {"a": 5.737, "b": 8.538, "c": 9.095}, "sites": [["Al", "4a", 0, 0.0619, 0], ["Al", "4a", 0, 0.3986, 0.0804], ["Al", "8b", 0.2288, 0.3359, 0.7904], ["C", "4a", 0, 0.1952, 0.1747], ["O", "4a", 0, 0.1952, 0.8448], ["O", "4a", 0, 0.4419, 0.7008], ["O", "8b", 0.2449, 0.0652, 0.4661]], "relaxed_in": "r²SCAN", "starting_structure": "a measured one from the Crystallography Open Database"}, "ground_state": {"method": "r²SCAN", "program": "dft", "energy_above_hull_meV_per_atom": 0, "band_gap_eV": 4.34, "magnetic_order": "none"}, "notes_on_the_results": {"notes": ["In r²SCAN the valence-band top is at a point near k = (0.63, 0.04, 0.46), where G₀W₀'s band is too near its own top to tell which is higher.", "On 63 k-points, with the screening and the empty bands cut off at 100 eV, G₀W₀'s gap is an unconverged 6.00 eV. Extrapolating the mesh, from 24 and 63 points, changes that by −0.01 eV. Extrapolating the basis, by runs with harder PAW files and cutoffs of up to 260 eV on a coarser mesh, and by a remainder that is fitted to higher cutoffs in small cells, changes it by +0.26 eV. An edge lies between the mesh's points, where the correction is interpolated. The numerical error is about ±0.06 eV, mostly from the basis."]}, "run_times": {"this_property": ["G₀W₀@r²SCAN quasiparticle energies with their ground state, 4 runs (18 atoms): from 44 s (4 k-points, 546 bands, 100 eV screening cutoff) to 11 min (24 k-points, 546 bands, 100 eV screening cutoff) on 4 vCPUs, summing to 15 min.", "G₀W₀@r²SCAN quasiparticle energies with their ground state, 2 runs (18 atoms): 7.4 min (4 k-points, 2,193 bands, 260 eV screening cutoff) and 16 min (63 k-points, 546 bands, 100 eV screening cutoff) on 16 vCPUs.", "r²SCAN single point with band energies (18 atoms, 48 k-points, bands at 21 k-points): 7 s on 4 vCPUs (AMD EPYC).", "Together these used 7.3 vCPU-hours."]}}